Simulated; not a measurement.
{"formula": "YSbO4", "space_group": "P-1", "property": "spin–orbit splittings at the band edges", "method": {"name": "r²SCAN with spin–orbit coupling", "program": "dft", "known_error": "In our tests on 11 semiconductors with no atom heavier than tellurium, r²SCAN's split-off energies were typically 5% under the measured ones (in Carrier and Wei, arXiv:cond-mat/0403409), while its gaps are usually too narrow, and its spin splittings have had only one test against measurement (Sakano et al., arXiv:1205.3005)."}, "notes": ["The bands, and so the gap, were made self-consistent with spin–orbit coupling, with no atom moved.", "The crystal has an inversion, which with time reversal keeps every level twofold, so no band's spins are split.", "Coordinates of k are in the reciprocal axes of the conventional cell.", "The remaining notes are on the crystal's structure and ground state.", "The gap in r²SCAN is typically 20 to 30% too narrow, by our tests."], "structure": {"cell": {"a": 5.35, "b": 7.482, "c": 7.589, "alpha": 81.04, "beta": 88.25, "gamma": 89.72}, "sites": [["Y", "2i", 0.2149, 0.3926, 0.3435], ["Y", "2i", 0.2655, 0.8885, 0.3651], ["Sb", "2i", 0.2379, 0.3047, 0.8364], ["Sb", "2i", 0.2749, 0.8072, 0.8364], ["O", "2i", 0.0078, 0.8807, 0.6703], ["O", "2i", 0.0382, 0.3261, 0.6152], ["O", "2i", 0.0876, 0.8082, 0.0641], ["O", "2i", 0.1304, 0.5605, 0.8316], ["O", "2i", 0.3862, 0.0596, 0.8284], ["O", "2i", 0.4028, 0.3044, 0.0668], ["O", "2i", 0.4722, 0.6225, 0.3153], ["O", "2i", 0.4901, 0.8241, 0.613]], "relaxed_in": "r²SCAN", "starting_structure": "a calculated one from the Materials Project"}, "values": {"r²SCAN_gap_without_the_coupling_eV": 3.32, "r²SCAN_gap_with_the_coupling_eV": 3.32, "valence_top_at": "near k = (0, 0.54, 0.29)", "conduction_bottom_at": "Γ", "valence_spin_splitting_meV": 0, "valence_spin_splitting_coefficient_α_eV_Å": 0, "conduction_spin_splitting_meV": 0, "conduction_spin_splitting_coefficient_α_eV_Å": 0}, "ground_state": {"method": "r²SCAN", "program": "dft", "energy_above_hull_meV_per_atom": 0, "magnetic_order": "none"}, "notes_on_the_results": {"notes": ["Without the coupling, neither edge is a threefold level that lies clear of the other bands, so no split-off energy is given."]}, "run_times": {"this_property": ["r²SCAN+SOC single point with band energies (24 atoms, 36 k-points, with a search for the band edges over many further k-points): 24 s on 16 vCPUs (AMD EPYC)."]}}